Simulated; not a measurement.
{"formula": "BaZrS3", "space_group": "Pnma", "property": "relaxed structure and ground state", "method": {"name": "HSEsol", "program": "dft", "in_general": "The crystal is relaxed with density functional theory in a plane-wave PAW code, using HSEsol, a hybrid of PBEsol with a quarter of exact exchange at short range, with spin. DFT starts from a learned potential's guess (PET-MAD or PET-OMat) where that lies near the starting structure, and from the starting structure too where the guess goes far. A few collinear magnetic orders are tried wherever a moment survives, and the relaxation keeps the starting symmetry unless such an order lowers it. All this is at 0 K, for perfectly ordered crystals, without zero-point energy, spin–orbit coupling, a Hubbard U or long-range dispersion forces. Here r²SCAN relaxes each crystal first and searches its magnetic orders. HSEsol then relaxes it again on a coarser k-mesh, and its energy is corrected to the usual mesh by the change that r²SCAN shows between the two. In HSE06, where we tested it, that leaves an error of about 2 meV per atom in an insulator, and up to 20 in a metal. Where both functionals give a crystal no moments and a gap of over 0.15 eV, and r²SCAN shows that the coarser mesh displaces its structure, that is corrected in the same way.", "caveats": ["HSEsol keeps HSE06's screening length, which HSE06's authors chose partly by its agreement with 13 solids' measured band gaps, and this crystal may have been among them."]}, "structure": {"cell": {"a": 7.056, "b": 9.911, "c": 6.944}, "sites": [["Ba", "4c", 0.0492, 0.25, 0.4893], ["Zr", "4a", 0, 0, 0], ["S", "4c", 0.4941, 0.25, 0.5642], ["S", "8d", 0.2103, 0.5337, 0.7101]], "relaxed_in": "HSEsol", "starting_structure": "a calculated one from the Materials Project", "before_relaxation": {"space_group": "Pnma", "cell": {"a": 7.134, "b": 10.042, "c": 7.064}, "sites": [["Ba", "4c", 0.043, 0.25, 0.4912], ["Zr", "4a", 0, 0, 0], ["S", "4c", 0.4942, 0.25, 0.5609], ["S", "8d", 0.2133, 0.5318, 0.7134]]}}, "values": {"volume_Å3_per_atom": 24.28, "density_g_per_cm3": 4.44, "formation_energy_eV_per_atom": -2.082, "band_gap_eV": 1.7, "least_direct_gap_eV": 1.7, "magnetic_order": "none"}, "notes_on_the_results": {"notes": ["Relaxed BaZrS₃: space group Pnma, 20 atoms in the primitive cell, 24.28 Å³ per atom, 4.44 g/cm³", "Neighbours: Ba has 10 S (8 at 3.12 to 3.40 and 2 at 3.86 to 3.95 Å) [2 more S at 4.24 Å]. Zr has 6 S (4 at 2.52 and 2 at 2.53 Å) [ZrS₆ octahedron]. S1 has 2 Zr at 2.52 Å (160° apart) and 4 Ba (2 at 3.12 to 3.18 and 2 at 3.86 to 3.95 Å). S2 has 2 Zr at 2.52 and 2.53 Å (156° apart) and 3 Ba (1 at 3.14, 1 at 3.35 and 1 at 3.40 Å).", "Formation energy: −2.082 eV per atom, from bcc Ba (space group Im-3m), ω-Zr (space group P6/mmm; HSEsol puts this form 12 meV per atom lower than hcp Zr) and orthorhombic S₈ (space group Fddd).", "Magnetism: no moments.", "r²SCAN had relaxed the crystal to 25.15 Å³ per atom.", "Band gap (HSEsol): 1.70 eV, direct, at Γ. On this structure r²SCAN's gap is 1.32 eV, and direct."]}, "run_times": {"this_calculation": ["r²SCAN single point, 2 runs (20 atoms): 10 s (18 k-points) and 30 s (24 k-points, spin-polarised) on 4 vCPUs (Intel Xeon).", "r²SCAN single point, 2 runs (20 atoms): 15 s (72 k-points) and 17 s (128 k-points) on 16 vCPUs.", "r²SCAN relaxation (20 atoms, 24 k-points, 5 steps): 27 s on 4 vCPUs (Intel Xeon 6975P-C).", "HSEsol relaxation (20 atoms, 18 k-points, 5 steps): 7.0 min on 16 vCPUs (AMD EPYC).", "r²SCAN single point with band energies, 3 runs (20 atoms, 24 k-points): from 10 s (bands at 10 k-points) to 23 s (bands at 57 k-points) on 4 vCPUs, summing to 53 s.", "HSEsol single point with band energies (20 atoms, 32 k-points, bands at 3 k-points): 3.6 min on 32 vCPUs (AMD EPYC).", "Together these used 4.1 vCPU-hours."]}}